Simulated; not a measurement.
{"formula": "RbH2PO4·H2O", "space_group": "P2_1/c", "property": "refractive index and optical absorption", "method": {"name": "r²SCAN by independent particles, moved to HSE06's gap, without excitons, local fields, phonons or spin–orbit coupling", "program": "dft", "known_error": "In our tests on 54 crystals with direct gaps over 1.2 eV, it missed the refractive index measured below the gap by 3% on average, while Abbe numbers were about a quarter too high, and absorption near the edge was often only half the measured."}, "notes": ["The onsets share the error of HSE06's gap. In our tests on 19 crystals other than halides to which it gave over 6 eV, HSE06 missed the measured gap, mostly an edge of absorption, by 0.65 eV on average, and was usually too narrow.", "The remaining notes are on the crystal's structure and ground state.", "The gap in r²SCAN is typically 20 to 30% too narrow, by our tests."], "structure": {"cell": {"a": 7.151, "b": 7.762, "c": 9.453, "beta": 104.15}, "sites": [["Rb", "4e", 0.1779, 0.2232, 0.0396], ["H", "4e", 0.0642, 0.5162, 0.2148], ["H", "4e", 0.1214, 0.5862, 0.7765], ["H", "4e", 0.3606, 0.6798, 0.4452], ["H", "4e", 0.4261, 0.5061, 0.8305], ["P", "4e", 0.3667, 0.7091, 0.1536], ["O", "4e", 0.0062, 0.5329, 0.7175], ["O", "4e", 0.2035, 0.5855, 0.1018], ["O", "4e", 0.3585, 0.6352, 0.5441], ["O", "4e", 0.3786, 0.7083, 0.8018], ["O", "4e", 0.432, 0.1219, 0.3449]], "relaxed_in": "r²SCAN", "starting_structure": "a calculated one from the Materials Project"}, "values": {"refractive_index_at_long_wavelengths": 1.5, "electronic_permittivity": 2.24, "refractive_index_at_589_nm": 1.51, "refractive_index_at_589_nm_by_polarisation": {"at 38° from a": 1.5, "at 24° from c": 1.51, "along b": 1.51}, "birefringence_at_long_wavelengths": 0.017, "birefringence_at_589_nm": 0.018, "abbe_number": 87, "onset_of_direct_absorption_at_1_per_μm_eV": 7.89, "onset_above_band_gap_eV": 0.71, "onset_of_direct_absorption_at_10_per_μm_eV": 8.93, "direct_absorption_at_589_nm_per_μm": 0, "efficiency_of_an_ideal_solar_cell_0.5_μm_thick_by_direct_absorption_percent": 0.0}, "ground_state": {"method": "r²SCAN", "program": "dft", "energy_above_hull_meV_per_atom": 5, "magnetic_order": "none"}, "notes_on_the_results": {"notes": ["Every transition is moved up by 1.14 eV, which makes the least direct gap 7.21 eV, as in HSE06. The band gap in HSE06 is 7.18 eV, and without phonons nothing is absorbed between the two.", "The transition across r²SCAN's least direct gap, at Γ, is weak: its Kane energy 2|p|²/m is 0.13 eV, as a mean over polarisations. That is summed over the 2 transitions within about 0.03 eV of the lowest. The first transition at that point whose mean Kane energy is 1 eV or more lies 1.25 eV higher.", "Direct absorption that is under 1 per μm, but can still matter in a thick piece, begins at the least direct gap of 7.21 eV.", "Some polarisation reaches 1 per μm at 7.71 eV, and at 8.03 eV all of them do, a spread of 0.32 eV. The first polarisation lies along b and the last at 6° from a, 90° apart.", "Up to 14 eV, the mean ε₂, smoothed, has a peak of 2.1 at 12.1 eV."]}, "run_times": {"this_property": ["HSE06 single point with band energies (44 atoms, 12 k-points, bands at 6 k-points): 48 s on 16 vCPUs (AMD EPYC).", "r²SCAN single point with independent-particle optics, 2 runs (44 atoms, 36 k-points): 26 s (1 k-point for the optics, 82 empty bands) and 4.2 min (124 empty bands) on 16 vCPUs (AMD EPYC).", "Together these used 87 vCPU-minutes."]}}